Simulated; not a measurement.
{"material": "R-3m YOF(01-12) on I4/mmm WSi₂(110)", "what": "A dielectric film's permittivity, and the inverse capacitance of its ideal interface, calculated in r²SCAN+rVV10", "check_against_measurements": "The interface capacitance from this method failed its check against measurements, so it is only an ideal, abrupt interface's and shouldn't be taken for a real device's. On six measured capacitors it did worse than guessing, being about 60 m²/F too low for two of amorphous Al₂O₃, for which sapphire stood in, and from 7 too low to 9 too high for the others. The permittivities were far better than guessing, but also missed the bars that were set beforehand: the static one through a few crystals with soft modes, and the electronic one narrowly.", "cell": {"method": "Both lattices are from r²SCAN+rVV10 in VASP, and the electrode is strained to fit the film. This is the pair's smallest fit, whose faces needn't be those that would grow. The learned potential PET-MAD, with D3's dispersion, relaxed 32 placings and chose the endings and how the two lie. r²SCAN+rVV10 in our DFT code then relaxed the stack to 0.01 eV/Å, within any symmetry that it nearly had, and with the electrode's last 3 Å held where that potential left it. The DFT runs have no spin. It wasn't searched for unstable modes, and nothing tests whether the two would react.", "film": {"bulk_lattice_lengths_A": [3.786, 3.786, 18.832], "atoms": 84, "thickness_between_outer_atoms_A": 20.3, "plane_at_the_interface_before_relaxing": "2 F and 2 O"}, "electrode": {"bulk_lattice_lengths_A": [3.204, 3.204, 7.795], "atoms": 45, "thickness_between_outer_atoms_A": 9.9, "plane_at_the_interface_before_relaxing": "3 W and 6 Si", "strain_in_the_plane": "−2.2% and −2.9%"}, "shortest_distance_across": "1.73 Å, from the electrode's Si to the film's O"}, "definitions": "The permittivity is along the film's normal. For a film of thickness t, 1/C per area is t/(ε ε₀) plus this one interface's inverse capacitance, and a capacitor's other interface adds its own. t counts from where the film would begin if all its atoms had the density of its middle, and each Å by which that plane is moved into the film adds 11.29/ε m²/F. A negative value only means that the film acts thinner than t. The added oxide thickness is the same quantity in Å of SiO₂. The electrode's imperfect screening is included. A small part of that, the Fermi level's rise within its bands, was worked out from its levels outside the program. Here t counts from 0.96 Å above the electrode's highest atom. Our DFT code's own output counts t from the input's dielectric_boundary, midway between the two sides, and lacks that small part, so it prints another value.", "with_relaxed_ions": {"method": "r²SCAN+rVV10, on 4×4 k-points with 0.15 eV of Gaussian smearing. A charged sheet over the film draws in 3×10¹² electrons per cm², and the values come from a straight line through the potential's change in the film. The ions relax in its field, at 0 K, with the film free along its normal and in shear but clamped in its plane. Constant forces cancel those that the first relaxation left.", "program": "Our DFT code (PAW, 500 eV)", "known_error": "The permittivity was a median of 4% from measurements at room temperature, on 39 crystals, but four of the five measured above 30 came out 18 to 110% too high. The inverse capacitance failed its check, and in trials on about 40 stacks a thicker film, a tighter relaxation or an electrode's finer k-mesh moved it by up to 0.8 m²/F, but for one that then fell into another structure.", "errors_from_the_lines_bend_and_any_leak_alone": {"permittivity": 0.07, "inverse_capacitance_m2_per_F": 0.06}, "static_permittivity": 12.1, "inverse_interface_capacitance_m2_per_F": -0.8, "added_oxide_thickness_A": -0.3}, "with_frozen_ions": {"method": "r²SCAN+rVV10, on 4×4 k-points with 0.15 eV of Gaussian smearing. A charged sheet over the film draws in 3×10¹² electrons per cm², and the values come from a straight line through the potential's change in the film. The ions are frozen.", "program": "Our DFT code (PAW, 500 eV)", "known_error": "The permittivity was 5% too high on average, against 36 measured crystals. This inverse capacitance wasn't compared with measurements. A k-mesh twice as fine moved it by up to 0.3 m²/F on ten electrodes. VASP repeated it within 0.5 on five of the six stacks that had a value in both codes.", "errors_from_the_lines_bend_and_any_leak_alone": {"permittivity": 0.004, "inverse_capacitance_m2_per_F": 0.04}, "electronic_permittivity": 3.31, "inverse_interface_capacitance_m2_per_F": 0.0, "added_oxide_thickness_A": 0.0}, "bulk_crystal": {"method": "The dielectric response of the film's bulk crystal in r²SCAN+rVV10, along the film's normal, at 0 K and in a fixed cell", "program": "our DFT code", "known_error": "Against measurements, the electronic value was 5% too high on average (41 crystals). The static one was a median of 5% off (43), but up to 60% too high where a mode is soft, and over three times too high in rutile.", "pressure_at_this_lattice_GPa": 0.0, "static_permittivity": 12.1, "electronic_permittivity": 3.31}, "structure": {"about": "As relaxed above. The first 84 atoms are the film's.", "cell_in_the_plane_A": [[-7.572, 0.0], [-3.786, -6.647]], "symbols": "O F Y Y F O O F Y Y F O O F Y Y F O O F Y Y F O O F Y Y F O O F Y Y F O O F Y Y F O O F Y Y F O O F Y Y F O O F Y Y F O O F Y Y F O O F Y Y F O O F Y Y F O O F Y Y F O W Si Si W Si Si W Si Si W Si Si W Si Si W Si Si W Si Si W Si Si W Si Si W Si Si W Si Si W Si Si W Si Si W Si Si W Si Si", "positions_A": "-5.57 -3.21 37.69; -7.46 -6.57 37.83; -5.57 -5.28 36.95; -7.46 -2.31 36.94; -5.57 -0.89 36.24; -3.68 -4.45 36.12; -7.46 -2.08 34.69; -5.57 -5.56 34.61; -7.46 -4.21 33.90; -5.57 -1.19 33.84; -3.68 -6.49 33.14; -5.57 -3.32 33.07; -5.57 -0.99 31.58; -7.46 -4.48 31.51; -5.57 -3.13 30.82; -3.68 -0.10 30.73; -5.57 -5.40 30.03; -3.68 -2.25 29.98; -7.46 -6.55 28.48; -5.57 -3.40 28.42; -7.46 -2.05 27.73; -5.57 -5.67 27.63; -3.68 -4.32 26.94; -5.57 -1.17 26.88; -5.57 -5.48 25.38; -7.47 -2.32 25.33; -5.57 -0.97 24.64; -7.46 -4.59 24.53; -5.58 -3.24 23.85; -3.68 -0.09 23.79; -7.45 -4.40 22.27; -5.55 -1.26 22.20; -7.46 -6.54 21.53; -5.57 -3.50 21.42; -3.64 -2.20 20.67; -5.53 -5.66 20.69; -5.59 -3.27 19.17; -7.32 -0.22 19.09; -5.52 -5.51 18.48; -7.53 -2.45 18.31; -5.32 -0.97 17.49; -3.75 -4.62 17.53; -1.78 -3.21 37.69; -3.68 -6.57 37.83; -9.36 -5.28 36.95; -3.68 -2.31 36.94; -1.78 -0.89 36.24; -7.46 -4.45 36.12; -3.68 -2.08 34.69; -9.36 -5.56 34.61; -3.68 -4.21 33.90; -1.78 -1.19 33.84; -7.46 -6.49 33.14; -1.78 -3.32 33.07; -1.78 -0.99 31.58; -3.68 -4.48 31.51; -1.78 -3.13 30.82; -7.46 -0.10 30.73; -9.36 -5.40 30.04; -7.46 -2.25 29.98; -3.68 -6.56 28.48; -1.78 -3.40 28.42; -3.68 -2.05 27.73; -9.36 -5.67 27.63; -7.46 -4.33 26.94; -1.79 -1.17 26.88; -9.36 -5.47 25.38; -3.67 -2.32 25.32; -1.79 -0.97 24.63; -3.68 -4.59 24.53; -1.77 -3.25 23.84; -7.46 -0.10 23.78; -3.69 -4.38 22.30; -1.81 -1.24 22.23; -3.67 -6.55 21.56; -9.36 -3.52 21.43; -7.51 -2.16 20.73; -9.39 -5.65 20.72; -1.77 -3.42 19.16; -3.76 -0.09 19.23; -9.37 -5.50 18.43; -3.68 -2.49 18.28; -1.85 -1.08 18.07; -7.37 -4.65 17.61; -4.69 -4.70 6.19; -7.24 -4.70 6.00; -9.71 -4.70 6.00; -8.48 -4.70 8.41; -3.42 -4.70 8.34; -5.96 -4.70 8.34; -4.69 -4.70 10.66; -7.21 -4.70 10.65; -9.74 -4.70 10.67; -8.49 -4.71 12.89; -3.44 -4.70 12.98; -5.96 -4.70 13.02; -8.46 -2.48 15.10; -7.29 -4.67 15.88; -9.64 -4.67 15.20; -4.69 -0.27 6.19; -7.24 -0.27 6.00; -2.14 -0.27 6.00; -0.90 -0.27 8.41; -3.42 -0.27 8.34; -5.96 -0.27 8.34; -4.69 -0.27 10.65; -7.21 -0.26 10.66; -2.17 -0.26 10.66; -0.91 -0.25 12.93; -3.43 -0.25 12.98; -5.94 -0.27 12.96; -4.61 -4.67 15.29; -7.25 -0.32 15.21; -2.14 -0.22 15.26; -8.48 -2.49 6.19; -3.46 -2.49 6.00; -5.93 -2.48 6.00; -4.69 -2.48 8.41; -7.21 -2.48 8.34; -2.17 -2.48 8.34; -8.48 -2.48 10.65; -3.42 -2.49 10.65; -5.96 -2.49 10.65; -4.69 -2.49 12.92; -7.22 -2.50 12.94; -2.16 -2.48 12.93; -4.72 -0.28 15.16; -3.38 -2.45 15.17; -5.97 -2.56 15.18"}, "run_times": ["structure search with the learned potential PET-MAD and D3 (129 atoms): 237 s on 16 vCPUs (AMD EPYC).", "r²SCAN+rVV10 relaxation of the stack in our DFT code (129 atoms): 721 s on 16 vCPUs (AMD EPYC).", "r²SCAN+rVV10 gating of the stack with frozen ions in our DFT code (129 atoms): 632 s on 16 vCPUs (AMD EPYC).", "r²SCAN+rVV10 gating of the stack with relaxed ions in our DFT code (129 atoms): 1,562 s on 32 vCPUs (AMD EPYC).", "r²SCAN+rVV10 dielectric response of the bulk crystal in our DFT code (6 atoms): 47 s on 16 vCPUs (AMD EPYC)."]}